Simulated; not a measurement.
{"formula": "NaAlGe", "space_group": "P4/nmm", "property": "sound speeds, the Debye temperature, and rough estimates of the thermal conductivity", "method": {"name": "Christoffel's equation for sound, starting from the crystal as relaxed in vdW-DF3-opt2", "program": "VASP 6.6.1", "run_in": "vdW-DF3-opt2", "by_quantity": ["Debye temperature, longitudinal speed of sound, transverse speed of sound: vdW-DF3-opt2, from the elastic constants"], "in_general": "The elastic constants, from strained cells in the ground state's own method, give the speeds and the Debye temperature. Cahill's model gives the conductivity of a glass, and Slack's formula a rough one for the crystal, with no scattering calculated and the anharmonicity guessed from Poisson's ratio. In our test on 51 measured crystals, with r²SCAN's elastic constants, Slack's was typically off by a factor of 2.6, either way. The ground state's own program gives the stresses. Our own scripts fit the elastic constants to them, and apply the published formulas."}, "structure": {"origin_choice": 2, "cell": {"a": 4.158, "c": 7.343}, "sites": [["Na", "2c", 0.25, 0.25, 0.3622], ["Al", "2a", 0.75, 0.25, 0], ["Ge", "2c", 0.25, 0.25, 0.7831]], "relaxed_in": "vdW-DF3-opt2", "starting_structure": "a measured one from the Crystallography Open Database"}, "values": {"longitudinal_sound_speed_of_a_polycrystal_in_km/s": 4.61, "shear_sound_speed_of_a_polycrystal_in_km/s": 2.63, "Debye_mean_of_the_sound_speeds_in_km/s": 2.91, "highest_sound_speed_in_any_direction_in_km/s": 5.05, "lowest_sound_speed_in_any_direction_in_km/s": 2.27, "acoustic_impedance_of_a_polycrystal_in_MRayl": 14.8, "Debye_temperature_from_the_elastic_constants_in_K": 314, "least_lattice_thermal_conductivity_at_300_K_by_Cahill's_model_in_W/(m_K)": 0.67, "lattice_thermal_conductivity_at_300_K_by_Slack's_formula_in_W/(m_K)": null}, "notes_on_the_results": {"notes": ["Sound, from the elastic constants by VASP's vdW-DF3-opt2: in a polycrystal 4.61 km/s lengthwise and 2.63 in shear, from a bulk modulus of 38.5 GPa, a shear modulus of 22.2 GPa and a density of 3.21 g/cm³. Its acoustic impedance is 14.8 MRayl.", "The three waves' speeds in km/s are 5.05, 2.53 and 2.27 along a; 4.50, 2.53 and 2.53 along c. Over all directions they range from 2.27 to 5.05.", "Debye temperature: 314 K, from a mean speed of 2.91 km/s, which is over the single crystal's directions and weights the slowest waves most.", "Cahill's model gives 0.67 W/(m K) at 300 K for the conductivity that its lattice would have as a glass, which is roughly the least that it could have.", "In vdW-DF3-opt2 it is a metal, whose electrons carry and scatter heat, so Slack's estimate is left out."]}, "run_times": {"this_calculation": ["The learned potential PET-OMat, finite-difference Hessian to precondition DFT's relaxation, 4 runs (6 atoms): 7 to 10 s each on 4 vCPUs (Intel Xeon), summing to 35 s.", "VASP, vdW-DF3-opt2 relaxation in a fixed cell for the elastic constants, 4 runs (6 atoms, 2,304 k-points): from 4.1 min (2 steps) to 12 min (3 steps) on 16 vCPUs, summing to 30 min.", "Together these used 8.2 vCPU-hours."]}}